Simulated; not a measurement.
{"formula": "RhSiTe", "space_group": "P2_1/c", "property": "orbital make-up of the electronic states", "method": {"name": "r²SCAN, with Löwdin's projections of the states", "program": "our DFT code", "known_error": "In our tests on 61 crystals, our DFT code and VASP agreed within 0.05 eV on a centre and 1 point on a share nine times in ten, but another choice of orbitals often changes a share by 10 to 60% of itself, and typically moves a centre by 0.1 eV, or by 0.3 for an early metal's d and 0.7 for a metal's p."}, "notes": ["Our DFT code projects the states on free atoms' orbitals, made orthogonal by Löwdin's method, and our own script averages over energy, so counts and shares are approximate.", "A shell's centre is the mean energy of the middle 80% of its filled states, over all its element's atoms, and its marks are the means around their 10% and 90% points. Its count includes its share of the bonds, so a formally empty shell has one too.", "Energies are from the valence-band top, and states are counted down to −12 eV, or −17 for Si 3p, Te 5s and Te 5p. A shell may have gaps between its marks, so its centre is a mean and needn't be a level. Weight in a distant band can pull a mark far out, and the centre too.", "The shares of the highest filled and the lowest empty state are means over any states that are degenerate with them. Those within 0.3 eV can differ, since a flatter band nearby can outweigh that state.", "The rest of the states lies in shells that aren't named, such as most elements' outer s, or in no orbital, as between the atoms. Most metals' empty p shells aren't projected on, so their neighbours' counts and shares take in part of that weight.", "These states are calculated without spin–orbit coupling, which would split Te 5p."], "caution": "The crystal's structure or ground state is in some doubt; see the notes after the results.", "structure": {"cell": {"a": 6.38, "b": 6.286, "c": 6.354, "beta": 114.82}, "sites": [["Rh", "4e", 0.2111, 0.0149, 0.2091], ["Si", "4e", 0.142, 0.1475, 0.8341], ["Te", "4e", 0.3395, 0.6193, 0.147]], "relaxed_in": "r²SCAN", "starting_structure": "a calculated one from the Alexandria database"}, "values": {"filled_shells": {"Rh 4d": {"electrons_per_atom": 8.4, "centre_eV": -2.98, "lower_mark_eV": -5.3, "upper_mark_eV": -1.4}, "Si 3p": {"electrons_per_atom": 2.5, "centre_eV": -3.28, "lower_mark_eV": -7.7, "upper_mark_eV": -0.8}, "Te 5s": {"electrons_per_atom": 1.8, "centre_eV": -11.65, "lower_mark_eV": -12.9, "upper_mark_eV": -6.1}, "Te 5p": {"electrons_per_atom": 4.1, "centre_eV": -3.42, "lower_mark_eV": -6.6, "upper_mark_eV": -0.8}}, "shares_within_0.3_eV_of_the_valence_band_top_percent": {"Te 5p": 46, "Si 3p": 31, "Rh 4d": 15, "Te 5s": 1, "the rest": 7}, "shares_within_0.3_eV_of_the_conduction_band_bottom_percent": {"Rh 4d": 43, "Te 5p": 21, "Si 3p": 13, "Te 5s": 7, "the rest": 15}, "shares_of_the_highest_filled_state_percent": {"Te 5p": 49, "Si 3p": 27, "Rh 4d": 17, "Te 5s": 1, "the rest": 6}, "shares_of_the_lowest_empty_state_percent": {"Rh 4d": 49, "Te 5p": 16, "Te 5s": 7, "Si 3p": 3, "the rest": 25}}, "ground_state": {"method": "r²SCAN", "program": "our DFT code", "energy_above_hull_meV_per_atom": 18, "magnetic_order": "none"}, "notes_on_the_results": {"notes": ["The remaining notes are on the crystal's structure and ground state.", "Another structure of this formula, one built by analogy in space group Pbca, lies 8 meV per atom below the crystal.", "Without spin–orbit coupling, a narrow gap in r²SCAN of a compound of Sb, Te, Hg or Tl can be too wide as well as too narrow."]}, "run_times": {"this_property": ["Our DFT code, r²SCAN single point with density of states (12 atoms, 5×5×5 k-mesh, 900-point k-mesh for the density of states): 28 s on 16 vCPUs (AMD EPYC)."]}}